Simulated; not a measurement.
{"formula": "MgZnGe", "space_group": "Pnma", "property": "optical response and colour of a metal", "method": {"name": "r²SCAN", "program": "dft", "known_error": "In our tests on 21 metals, its reflectance near 633 nm missed the measured one by 4 percentage points in the median, but by 19 to 28 in copper, TiN and AuAl₂, and in an earlier test by 38 in VN."}, "notes": ["The spectrum is that of independent particles, without local fields or spin–orbit coupling. The free electrons' damping isn't calculated, but taken as 0.1 eV. The transitions between bands are smeared by 0.1 eV, and their lifetimes, which would smooth peaks and dips, are left out.", "A reflectance is a flat surface's at normal incidence, and the colour is that of its mirror reflection in daylight. They and ε are means over polarisations. The film is free-standing and has that mean ε, and the sunlight is AM1.5G. The sphere is far smaller than the wavelength, and a value for a range is a mean over photon energy.", "The lowest plasmon is taken as the first energy at which ε₁ rises through zero with an ε₂ under 2, or under 5 if that zero is sharp. The strongest peak of energy loss can lie far higher. Over 8 eV ε₁ often grazes zero, so the plasmon can be many eV wide, and another zero could have counted. Its energy hasn't been tested against measurement."], "values": {"unscreened_plasma_energy_of_free_electrons_eV": 3.12, "least_unscreened_plasma_energy_over_polarisations_eV": 2.82, "polarisation_of_plasmon_and_onset": "along b", "lowest_plasmon_eV": 14.47, "interband_onset_eV": null, "reflectance_percent": {"450 nm": 66, "550 nm": 59, "633 nm": 56, "650 nm": 56}, "permittivity_at_633_nm": {"ε1": 27, "ε2": 31}, "interband_ε2": {"0.5 eV": 9.9, "0.75 eV": 6.1, "1 eV": 5.9, "1.25 eV": 7.1, "1.5 eV": 12, "2 eV": 31, "3 eV": 40, "5 eV": 5.8}, "colour_CIELAB": {"L*": 81, "a*": 0, "b*": -6, "C*": 6}, "sunlight_absorbed_by_an_opaque_piece_percent": 46, "daylight_through_a_10_nm_film_percent": 10, "width_of_hyperbolic_range_eV": 0.0, "absorption_of_a_small_sphere_in_water_um2_per_um3": {"400 to 700 nm": 4.9, "700 to 1350 nm": 1.5}, "mean_interband_ε2_from_800_to_2500_nm": 7.5}, "structure": {"cell": {"a": 6.913, "b": 4.058, "c": 7.538}, "sites": [["Mg", "4c", 0.0351, 0.25, 0.1711], ["Zn", "4c", 0.1307, 0.25, 0.5548], ["Ge", "4c", 0.2536, 0.25, 0.8716]], "relaxed_in": "r²SCAN", "starting_structure": "a calculated one from the Alexandria database"}, "ground_state": {"method": "r²SCAN", "program": "dft", "energy_above_hull_meV_per_atom": 35, "magnetic_order": "none"}, "notes_on_the_results": {"notes": ["The free electrons' plasma energy is 3.12 eV (2.8 along a, 3.6 along b and 2.8 along c). The plasmon is given for light polarised along b, where the crystal conducts best. That polarisation's ε₁ first rises through zero at 0.80 eV, but with an ε₂ of 7.1 that is too damped to count as a plasmon. The lowest zero that is sharp, or has little loss, is the plasmon at 14.47 eV.", "Up to 8 eV, the mean ε₂ of the transitions between bands has a local peak of 46 at 2.7 eV. For light polarised along b, the ε₂ of the transitions between bands is already over 1 at 0.3 eV, the lowest energy that is looked at, so no onset is given. A clear window, in which it stays under 1 just above the plasmon, is looked for only where the plasmon lies under 5 eV.", "At 633 nm, depending on the polarisation, it reflects 59% along a, 51% along b and 60% along c, a contrast of 9 points.", "Between 0.5 and 5 eV, a small sphere of it in water absorbs with its most prominent peak at 0.75 eV, where its cross-section for each volume is 4.9 μm² per μm³ and ε is −3.1 + 7.9i for the polarisation that absorbs most. By 5 eV that cross-section has risen further, to 48. The sphere's plasmon needs ε₁ near −3.5 and a small ε₂.", "From 2.61 eV to 2.92 eV, ε₁ is negative for one polarisation and positive for another, and that is the widest of several such stretches. But to count as hyperbolic it has to be larger in size than ε₂ in both, and no such range is 0.05 eV wide. Within that stretch it comes nearest at 2.82 eV, where ε is −6.8 + 42i along a, 13 + 57i along b and −7.8 + 37i along c."]}, "run_times": {"this_property": ["r²SCAN single point with independent-particle optics (12 atoms, 300 k-points, 150-point k-mesh for the optics, 137 bands, k·p interpolation between the k-points): 1.9 min on 4 vCPUs (AMD EPYC)."]}}